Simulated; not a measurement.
{"formula": "NbMo4", "space_group": "C2/m", "property": "surface energy and work function", "of": {"face": "(4 0 -1)", "termination": "NbMo4, with NbMo4 at 2.25 Å beneath it as cut"}, "method": {"name": "r²SCAN on a slab", "program": "dft", "known_error": "In our r²SCAN tests, work functions were 0.2 eV too low on average and up to 0.7 (37 faces of 16 crystals), and five elements' mean surface energies within 21% of measurement; compounds' are untested."}, "notes": ["The surface stress is rough: in our test on one face of a metal, it went from 0.8 to 1.9 N/m with the mesh and the thickness.", "The cut breaks 36.4 Mo–Mo (2.70 to 3.18 Å), 16.8 Nb–Mo (2.76 to 3.19 Å) and 2.8 Nb–Nb (2.76 Å) bonds per nm², for the two new faces together.", "The slab is bare and stoichiometric. A learned potential (PET-OMat) chose its cut and starting positions, from which r²SCAN relaxed it. A reconstruction may have been missed, and no other thickness was tried."], "values": {"surface_energy_J_per_m2": 2.91, "work_function_eV": 4.48, "tensile_surface_stress_averaged_over_directions_N_per_m": 3.2, "outer_atoms_move_out_from_slab_middle_A": {"Mo": -0.11, "Nb": 0.03}}, "structure": {"cell": {"a": 13.07, "b": 4.491, "c": 2.76, "beta": 97.99}, "sites": [["Nb", "2a", 0, 0, 0], ["Mo", "4i", 0.2012, 0, 0.7964], ["Mo", "4i", 0.3978, 0, 0.5977]], "relaxed_in": "r²SCAN", "starting_structure": "a calculated one from the Alexandria database", "slab": {"atoms": 30, "thickness_A": 13.5, "surface_cell": {"a": 4.49, "b": 8.26, "gamma": 105.8}}}, "ground_state": {"method": "r²SCAN", "program": "dft", "energy_above_hull_meV_per_atom": 14, "magnetic_order": "none"}, "run_times": {"this_property": ["The learned potential PET-OMat, first guess at the structure, which DFT may not use (5 atoms): 7 s on 4 vCPUs (AMD EPYC).", "The learned potential PET-OMat, screening and relaxations of candidate slabs, 3 runs (at most 112 atoms): from 25 s (1 face) to 91 s (14 faces) on 16 vCPUs (AMD EPYC), summing to 2.4 min.", "r²SCAN relaxation in a fixed cell, 3 runs (cell with vacuum): from 21 s (10 atoms, 126 k-points, 4 steps) to 75 s (20 atoms, 84 k-points, 5 steps) on 16 vCPUs (Intel Xeon), summing to 2.6 min.", "r²SCAN single point, 6 runs: from 18 s (5 atoms, 2,560 k-points) to 81 s (30 atoms, 91 k-points, cell with vacuum) on 16 vCPUs (Intel Xeon), summing to 4.0 min.", "Together these used 2.4 vCPU-hours.", "These runs were for 3 cuts of its faces together."]}}